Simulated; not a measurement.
{"formula": "Ti6Fe5Ir", "space_group": "Cmmm", "property": "Bader charges", "method": {"name": "r²SCAN, with Bader's analysis of the density", "program": "our DFT code", "known_error": "In our tests on over 100 crystals, our DFT code's and VASP's mean charges of an element differed by 0.01 e in the median, and by about 0.3 e at most, in perchlorates, where our DFT code's match a calculation with all the electrons."}, "notes": ["Sites are numbered by element in the order of the structure's list, and are given only where an element's atoms differ by 0.05 e or more.", "A Bader charge is not an oxidation state: in a salt it's usually smaller, and in an alloy it also counts how the atoms share the space.", "Our own script averages the atoms' charges, and gives any maximum of the density on a bond between two like atoms of a non-metal or metalloid to those atoms.", "Electrons between the atoms, as in an electride, count as an atom's unless the density has a maximum there.", "The values leave out spin–orbit coupling.", "The remaining notes are on the crystal's structure and ground state.", "r²SCAN puts the magnetic metals Cr, Fe and Co too low in energy beside many of their compounds, so one that has been made can seem unstable, most of all where that element is among its competing phases.", "r²SCAN can give a metal moments that are too large, or that the real one lacks, and can choose the wrong order."], "values": {"mean_charges_e": {"Ti": 1.3, "Fe": -1.13, "Ir": -2.2}, "charges_of_unlike_sites_e": {"Fe1": -1.01, "Fe2": -1.31, "Fe3": -1.0}, "mean_basin_volumes_Å3": {"Ti": 9.7, "Fe": 16.1, "Ir": 22.8}}, "structure": {"cell": {"a": 4.239, "b": 12.7, "c": 5.993}, "sites": [["Ti", "4k", 0, 0, 0.2418], ["Ti", "8n", 0, 0.3299, 0.247], ["Fe", "2b", 0.5, 0, 0], ["Fe", "4i", 0, 0.1662, 0], ["Fe", "4j", 0, 0.1665, 0.5], ["Ir", "2c", 0.5, 0, 0.5]], "relaxed_in": "r²SCAN", "starting_structure": "a calculated one from the Alexandria database"}, "ground_state": {"method": "r²SCAN", "program": "our DFT code", "energy_above_hull_meV_per_atom": 4, "magnetic_order": "ferrimagnetic"}, "run_times": {"this_property": ["Our DFT code, r²SCAN single point with Bader charges (12 atoms, 540 k-points, spin-polarised): 51 s on 16 vCPUs (AMD EPYC)."]}}